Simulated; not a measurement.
{"formula": "CuScSnSe3", "space_group": "P2_1/m", "property": "spin–orbit splittings at the band edges", "method": {"name": "r²SCAN with spin–orbit coupling", "program": "dft", "known_error": "In our tests on 11 semiconductors with no atom heavier than tellurium, r²SCAN's split-off energies were typically 5% under the measured ones (in Carrier and Wei, arXiv:cond-mat/0403409), while its gaps are usually too narrow, and its spin splittings have had only one test against measurement (Sakano et al., arXiv:1205.3005)."}, "notes": ["The bands, and so the gap, were made self-consistent with spin–orbit coupling, with no atom moved.", "The crystal has an inversion, which with time reversal keeps every level twofold, so no band's spins are split.", "Coordinates of k are in the reciprocal axes of the conventional cell.", "The remaining notes are on the crystal's structure and ground state.", "r²SCAN puts Cu's and Ag's filled d levels too high, so such a compound's gap is typically 0.6 to 1.1 eV too narrow, and can close."], "structure": {"cell": {"a": 4.007, "b": 10.184, "c": 6.933, "beta": 106.37}, "sites": [["Cu", "2e", 0.4325, 0.25, 0.9379], ["Sc", "2a", 0, 0, 0], ["Sn", "2e", 0.607, 0.25, 0.5147], ["Se", "2e", 0.0552, 0.25, 0.1539], ["Se", "4f", 0.3712, 0.0551, 0.7313]], "relaxed_in": "r²SCAN", "starting_structure": "a calculated one from the Alexandria database"}, "values": {"r²SCAN_gap_without_the_coupling_eV": 0.9, "r²SCAN_gap_with_the_coupling_eV": 0.87, "valence_top_at": "Γ", "conduction_bottom_at": "zone-boundary point k = (0.5, 0, 0)", "valence_split_off_energy_eV": 0.13, "valence_spin_splitting_meV": 0, "valence_spin_splitting_coefficient_α_eV_Å": 0, "conduction_spin_splitting_meV": 0, "conduction_spin_splitting_coefficient_α_eV_Å": 0}, "ground_state": {"method": "r²SCAN", "program": "dft", "energy_above_hull_meV_per_atom": 37, "magnetic_order": "none"}, "notes_on_the_results": {"notes": ["Without the coupling, the valence edge at Γ has three levels within 224 meV. With it, the second pair of levels there lies 173 meV lower than the first, and the third 276 meV lower. That fits one threefold level which the crystal field has split, with a split-off energy of 125 meV, though the levels' orbitals weren't examined.", "Without the coupling, the conduction edge isn't a threefold level that lies clear of the other bands, so it gets no split-off energy."]}, "run_times": {"this_property": ["r²SCAN+SOC single point with band energies (12 atoms, 56 k-points, with a search for the band edges over many further k-points): 19 s on 16 vCPUs (AMD EPYC)."]}}